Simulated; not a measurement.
{"formula": "Ba4Sb2O9", "space_group": "P6_3/mmc", "property": "dielectric response", "method": {"name": "r²SCAN perturbation theory, at 0 K", "program": "dft", "known_error": "In our tests against measurements, in r²SCAN, electronic permittivities of main-group and closed-shell compounds were typically 4% too high (65 crystals)."}, "notes": ["The indices and the reflectance, at normal incidence, hold well below the gap and above the vibrations, and the polarisability is by Clausius and Mossotti's relation. A single permittivity is a mean over directions, and the single index and the reflectance follow from the mean electronic permittivity. The principal indices are listed lowest first, and the birefringence is their spread.", "Tensors have x along a and y in the plane of a and b, and a Born tensor is that of the atom at its site's listed position, with a row for each direction of the field. An element's sites are numbered in the structure's order.", "The listed frequencies are harmonic, at Γ and transverse, with each degenerate set given once, and a negative one is imaginary. Stability away from Γ wasn't calculated.", "The values leave out spin–orbit coupling.", "The remaining notes are on the crystal's structure and ground state.", "A real form can lie above another if it is made at high pressure or temperature. DFT can also misrank two forms, as r²SCAN puts rutile above anatase, and hcp Co above bcc.", "The gap in r²SCAN is typically 20 to 30% too narrow, by our tests."], "structure": {"cell": {"a": 6.022, "c": 16.862}, "sites": [["Ba", "2a", 0, 0, 0], ["Ba", "2b", 0, 0, 0.25], ["Ba", "4f", "1/3", "2/3", 0.1288], ["Sb", "4f", "1/3", "2/3", 0.6633], ["O", "6h", 0.5199, 0.0398, 0.25], ["O", "12k", 0.1712, 0.3424, 0.6104]], "relaxed_in": "r²SCAN", "starting_structure": "a calculated one from the Materials Project"}, "values": {"static_permittivity": null, "electronic_permittivity": 3.52, "ionic_permittivity": null, "refractive_index": 1.88, "principal_refractive_indices": [1.861, 1.882, 1.882], "birefringence": 0.022, "reflectance_below_the_gap": 0.093, "electronic_polarisability_Å3_per_formula_unit": 28.8, "static_permittivity_tensor": null, "electronic_permittivity_tensor": [[3.54, 0, 0], [0, 3.54, 0], [0, 0, 3.46]], "born_charges_e": [{"site": "Ba1", "mean": 3.06, "tensor": [[2.44, 0, 0], [0, 2.44, 0], [0, 0, 4.31]]}, {"site": "Ba2", "mean": 2.57, "tensor": [[2.73, 0, 0], [0, 2.73, 0], [0, 0, 2.25]]}, {"site": "Ba3", "mean": 2.72, "tensor": [[3.02, 0, 0], [0, 3.02, 0], [0, 0, 2.13]]}, {"site": "Sb", "mean": 4.05, "tensor": [[4.07, 0, 0], [0, 4.07, 0], [0, 0, 4.03]]}, {"site": "O1", "mean": -2.18, "tensor": [[-1.77, 0, 0], [0, -2.51, 0], [0, 0, -2.28]]}, {"site": "O2", "mean": -2.11, "tensor": [[-1.89, 0, 0], [0, -2.43, -0.56], [0, -0.54, -2.01]]}], "infrared_active_frequencies_cm-1": [72, 81, 89, 97, 118, 157, 158, 272, 301, 363, 425, 512, 674, 724], "permittivity_that_each_adds": null, "other_optical_frequencies_cm-1": [-123, -121, -57, -51, -46, -29, 40, 50, 53, 64, 73, 89, 91, 97, 106, 107, 124, 141, 154, 201, 204, 238, 238, 254, 262, 265, 273, 282, 363, 370, 386, 388, 426, 426, 427, 559, 559, 572, 675, 682, 683, 757, 758, 763], "highest_polar_longitudinal_frequency_cm-1": 751}, "ground_state": {"method": "r²SCAN", "program": "dft", "energy_above_hull_meV_per_atom": 16, "magnetic_order": "none"}, "notes_on_the_results": {"notes": ["The static permittivity is too unsure to count as a result. A vibration at Γ is imaginary, at 123i cm⁻¹, so in r²SCAN the crystal would distort, unless zero-point motion or heat holds it. The ions' response holds only at a minimum. Moving the atoms along the vibration at 123i cm⁻¹ would lower the space group to P6_3/m. As calculated, the static permittivity would be 31.4 in the plane of a and b and 13.1 along c, with a mean of 25.3.", "The lowest optical vibration's kinetic energy is 100% O, and the highest one's 95% O.", "By site, the lowest vibration's kinetic energy is 86% O2 and 14% O1.", "The structure's symmetry forbids piezoelectricity.", "The remaining notes are on the crystal's structure and ground state.", "The crystal lies 16 meV per atom above another structure of this formula, one built by analogy with a form of Ba₄Ta₂O₉, in space group P6_3/m."]}, "run_times": {"this_property": ["r²SCAN DFPT Γ-point phonons, permittivity and Born charges with their ground state (30 atoms, 32 k-points, further k-points of its own for the field's response): 2.4 min on 16 vCPUs (Intel Xeon)."]}}